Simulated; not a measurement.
{"formula": "Ba4YMo3O12", "space_group": "Immm", "property": "Bader charges", "method": {"name": "r²SCAN+U (U = 2.7 eV on Mo), with Bader's analysis of the density", "program": "our DFT code", "known_error": "In our tests on over 100 crystals, our DFT code's and VASP's mean charges of an element differed by 0.01 e in the median, and by about 0.3 e at most, in perchlorates, where our DFT code's match a calculation with all the electrons."}, "notes": ["Sites are numbered by element in the order of the structure's list, and are given only where an element's atoms differ by 0.05 e or more.", "A Bader charge is not an oxidation state: in a salt it's usually smaller, and in an alloy it also counts how the atoms share the space.", "Our own script averages the atoms' charges, and gives any maximum of the density on a bond between two like atoms of a non-metal or metalloid to those atoms.", "The remaining notes are on the crystal's structure and ground state.", "The gap in r²SCAN+U may be too narrow, but a U on Mo or W can also open a gap in a crystal that is really a metal.", "r²SCAN+U can choose the wrong magnetic order, or give one to a crystal that really has none.", "With a U, an order of the d orbitals can distort a crystal far more than it really does."], "values": {"mean_charges_e": {"Ba": 1.59, "Y": 2.18, "Mo": 2.43, "O": -1.32}, "charges_of_unlike_sites_e": {"Mo1": 2.34, "Mo2": 2.34, "Mo3": 2.6, "O1": -1.34, "O2": -1.27, "O3": -1.34, "O4": -1.31, "O5": -1.35, "O6": -1.3}, "mean_basin_volumes_Å3": {"Ba": 22.0, "Y": 11.3, "Mo": 10.1, "O": 13.0}}, "structure": {"cell": {"a": 8.256, "b": 8.275, "c": 8.354}, "sites": [["Ba", "8k", 0.25, 0.25, 0.25], ["Y", "2a", 0, 0, 0], ["Mo", "2b", 0, 0.5, 0.5], ["Mo", "2c", 0.5, 0.5, 0], ["Mo", "2d", 0.5, 0, 0.5], ["O", "4e", 0.2639, 0, 0], ["O", "4f", 0.2376, 0.5, 0], ["O", "4g", 0, 0.2627, 0], ["O", "4h", 0, 0.2484, 0.5], ["O", "4i", 0, 0, 0.2654], ["O", "4j", 0.5, 0, 0.2561]], "relaxed_in": "r²SCAN+U (U = 2.7 eV on Mo)", "starting_structure": "a calculated one from the Alexandria database"}, "ground_state": {"method": "r²SCAN+U", "program": "our DFT code", "energy_above_hull_meV_per_atom": 17, "magnetic_order": "antiferromagnetic"}, "notes_on_the_results": {"notes": ["The remaining notes are on the crystal's structure and ground state.", "The crystal's relaxation began in space group Im-3m with 20 atoms in the primitive cell, and didn't keep that symmetry."]}, "run_times": {"this_property": ["Our DFT code, r²SCAN+U single point with Bader charges (40 atoms, 96 k-points, spin-polarised): 50 s on 16 vCPUs (AMD EPYC)."]}}